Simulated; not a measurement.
{"material": "amorphous SiO₂/largely crystalline HfO₂ with an oxide layer of 50% Dy and 50% Sm", "family": "dipole layers between amorphous silica and largely crystalline hafnia", "design": {"dopant": "Dy", "codopant": "Sm", "share": 50}, "added_cations_1e14_per_cm2": {"Dy": 3.63, "Sm": 3.63}, "method": "Learned potentials made this structure. NEP89 quenched the two films, and PET-MAD relaxed them, and then, with every mass set to 25 u, melted the middle of the stack at 5000 K, held it at 3200 K for 4.5 ps, cooled it to 1400 K in 9 ps and then to 100 K, and relaxed it. r²SCAN in our DFT code at 500 eV (PAW, Γ point, dipole correction) then relaxed it for up to 12 steps, towards 0.12 eV/Å. Atoms tagged 0 stayed where the potentials put them, and those tagged 2 moved as one body. The undoped stacks' and crystalline oxides' values were calculated beforehand in our DFT code, with the same PAW files. A threshold shift is the vacuum step of a blank, which is the same stack with a layer of HfO₂, less this stack's. The learned potential is poor for open 4f shells, so it melted Y in place of Dy, and only the DFT relaxation tells the two apart. There Dy is trivalent, with its 4f electrons held in the core, so their levels are left out of the gap. The learned potential is poor for open 4f shells, so it melted Y in place of Sm, and only the DFT relaxation tells the two apart. There Sm is trivalent, with its 4f electrons held in the core, so their levels are left out of the gap.", "check_against_measurements": "This method missed its check: for six elements, differences between mean shifts were 0.32 V off, where 0.25 was allowed and predicting no change gives 0.44. That supports a large change's direction, and not its size. The other quantities are unchecked. Measured with Dy alone, in other stacks: about −0.25 V from a 1 nm cap, of which an unknown share reached the interface (Van Elshocht et al., Journal of Vacuum Science and Technology B 27, 209, 2009). No measured shift was compared for Sm.", "limits": "There is no silicon channel, gate metal or fixed charge, and the layer was put at the interface by hand. The potentials have no explicit long-range electrostatics. PET-MAD's energies favour large dipoles more than r²SCAN's do, so it probably exaggerates differences between layers. The slab's free faces can set its gap. The melt's height is fixed by an assumed volume for each oxide, which the added thickness mostly repeats.", "note": "This is one small glass. Its step scatters from glass to glass by 0.6 to 1.2 V, depending on the layer, so only the mean of many is a prediction. A state's shares are as our DFT code divides it among the atoms, and another division would give other shares.", "caution": "Some of these results are doubtful; see the notes after them.", "zero_of_the_shifts": "The blank only adds HfO₂ to HfO₂, which should shift nothing, yet its vacuum step lies 0.26 ± 0.05 V from that of the stack with no layer, for an unknown cause. So the zero of these shifts is unsure by about that much, and those from the blank were mostly more negative than the measured ones.", "threshold_shift_of_all_cells_V": {"mean": -0.524, "standard_error": 0.077, "cells": 128, "mean_from_the_stack_with_no_layer": -0.259}, "r2SCAN": {"vacuum_step_hafnia_less_silica_eV": -1.312, "slab_gap_eV": 3.64, "highest_filled_state_shares": {"O": 0.94, "Si": 0.01, "Hf": 0.03, "Dy": 0.02, "Sm": 0.0}, "lowest_empty_state_shares": {"O": 0.46, "Si": 0.0, "Hf": 0.54, "Dy": 0.0, "Sm": 0.0}, "threshold_shift_V": -0.383, "largest_force_left_eV_per_angstrom": 0.098, "dopants": {"Dy": {"effective_coordination_number": 5.19, "oxygen_bond_angstrom": 2.251, "share_of_its_oxygens_on_Si": 0.58, "share_of_its_oxygens_on_Hf": 0.42}, "Sm": {"effective_coordination_number": 4.89, "oxygen_bond_angstrom": 2.311, "share_of_its_oxygens_on_Si": 0.65, "share_of_its_oxygens_on_Hf": 0.35}}, "Si_O_Si_bridges": 39, "oxygens_on_one_Si": 18, "O_O_bonds": 0}, "structure_from_the_learned_potentials": {"cell_angstrom": [10.5, 10.5, 29.0], "elements": "O O O O O Si Si O O O O O O O Si O O Si O O O Si Si Si Si O O Si O O O Si O Si O O O O O O O Si O O O Si O Si O O Si Si O O Si O Si O O Si Si O O O Si O Si O O Si O Si O O O O Hf Hf O Hf Hf O O O O O O O O Hf O O Hf Hf O Hf O Hf Hf O O O Hf O Hf Hf O Hf O Hf O O O O Hf O Hf Hf O Hf O Hf O Hf O O O O O O O O O O O O O O O Hf Hf Hf O O O O O O O Dy Sm O Dy O Sm O O Dy Dy O Sm O Sm O", "tags": "00010000110000011110000101110100111110010010011010111110110100111001111021121221221111122221212221111121122211212212122211121112221211222121211211111111111111111111", "positions_angstrom": [[8.595, 2.858, 5.067], [7.49, 2.323, 7.377], [4.572, 2.184, 7.662], [5.524, 5.971, 11.006], [8.938, 7.068, 8.318], [7.246, 3.088, 5.968], [4.482, 1.883, 6.072], [7.182, 4.684, 6.251], [7.457, 3.075, 12.068], [4.793, 0.059, 9.317], [0.291, 10.341, 7.732], [3.583, 8.041, 5.615], [9.866, 8.601, 6.025], [5.073, 6.066, 6.179], [10.054, 2.414, 5.669], [10.474, 4.59, 11.697], [3.056, 6.198, 11.868], [4.479, 1.672, 9.232], [3.028, 1.856, 9.904], [5.875, 2.416, 5.388], [7.478, 7.368, 6.217], [3.532, 6.531, 6.219], [8.811, 2.454, 8.299], [5.562, 7.628, 10.755], [6.568, 6.095, 6.754], [9.245, 3.614, 9.374], [2.625, 9.505, 10.591], [4.11, 2.642, 13.045], [2.935, 6.519, 7.74], [3.465, 4.843, 9.697], [10.207, 0.818, 5.331], [3.209, 9.513, 6.203], [4.425, 3.863, 11.997], [2.217, 7.62, 17.213], [2.586, 0.76, 15.637], [2.669, 1.985, 12.863], [8.903, 1.131, 9.159], [2.65, 5.409, 5.406], [6.499, 6.269, 8.375], [5.772, 2.298, 10.064], [4.184, 0.282, 5.827], [2.167, 3.931, 5.946], [0.822, 5.461, 9.379], [8.343, 9.506, 7.844], [10.048, 2.59, 7.279], [7.762, 6.696, 9.354], [5.301, 1.537, 12.584], [9.527, 10.202, 8.741], [8.601, 5.743, 10.365], [0.786, 3.398, 5.243], [4.035, 5.193, 11.177], [2.513, 9.864, 14.886], [9.795, 9.725, 10.27], [4.5, 7.974, 9.593], [10.418, 5.539, 13.069], [2.064, 4.099, 7.581], [3.698, 9.37, 9.336], [5.195, 8.418, 12.081], [1.741, 9.798, 5.607], [9.992, 4.842, 10.14], [8.673, 8.107, 7.049], [3.147, 9.31, 7.805], [0.872, 6.845, 13.231], [8.786, 9.338, 12.619], [8.974, 0.002, 11.565], [3.262, 2.797, 5.542], [2.335, 5.307, 8.652], [7.111, 7.844, 10.292], [7.4, 0.53, 11.366], [6.509, 1.912, 11.473], [9.965, 1.201, 12.066], [0.245, 10.005, 6.141], [3.978, 2.698, 23.866], [0.602, 2.497, 20.035], [5.67, 6.51, 20.274], [1.536, 2.697, 23.927], [7.281, 0.86, 20.143], [2.685, 4.446, 23.501], [9.186, 7.946, 21.912], [10.21, 2.499, 18.023], [0.097, 6.196, 22.402], [9.226, 9.701, 23.863], [8.548, 6.388, 19.847], [3.755, 7.548, 17.874], [9.491, 4.513, 18.1], [1.02, 8.059, 18.219], [1.718, 6.179, 16.629], [9.226, 2.7, 23.865], [6.784, 2.698, 23.92], [2.684, 0.946, 23.5], [6.465, 0.949, 22.101], [7.439, 8.256, 14.56], [7.931, 4.448, 23.494], [5.21, 2.829, 18.516], [1.536, 9.694, 23.925], [0.099, 2.698, 22.396], [9.188, 0.954, 21.909], [0.008, 5.27, 16.352], [1.943, 0.909, 19.817], [0.584, 9.908, 20.324], [1.353, 9.6, 13.711], [9.187, 2.049, 16.34], [2.685, 7.945, 23.502], [5.889, 9.63, 20.314], [5.811, 4.454, 15.499], [5.347, 6.198, 22.392], [6.461, 4.449, 22.103], [7.932, 7.947, 23.494], [5.919, 9.528, 16.445], [7.342, 7.903, 20.214], [3.938, 0.949, 21.915], [8.429, 9.623, 19.707], [6.785, 6.199, 23.918], [3.978, 9.701, 23.872], [10.213, 9.471, 18.538], [3.936, 7.952, 21.915], [5.266, 6.116, 18.313], [7.934, 0.949, 23.492], [1.213, 0.947, 22.111], [0.1, 9.696, 22.396], [9.321, 6.876, 16.072], [8.277, 4.453, 19.701], [4.356, 4.52, 17.403], [5.347, 2.698, 22.393], [8.443, 2.292, 19.257], [0.691, 0.671, 18.107], [5.918, 2.458, 20.375], [1.211, 4.449, 22.115], [1.538, 6.196, 23.933], [3.981, 6.198, 23.869], [8.778, 9.44, 17.039], [6.786, 9.699, 23.92], [6.408, 6.12, 16.63], [5.853, 2.556, 16.64], [9.183, 4.454, 21.91], [3.934, 4.452, 21.912], [9.226, 6.197, 23.874], [3.315, 2.219, 18.583], [1.213, 7.942, 22.113], [5.001, 9.516, 18.354], [5.347, 9.699, 22.397], [7.49, 7.905, 16.444], [3.286, 10.123, 19.005], [6.463, 7.949, 22.103], [8.955, 6.249, 13.121], [5.504, 5.623, 14.002], [4.272, 3.197, 14.569], [7.523, 3.995, 14.627], [1.017, 3.485, 16.856], [7.08, 5.204, 12.701], [1.686, 0.963, 11.348], [3.876, 9.449, 14.076], [7.342, 0.86, 16.515], [7.459, 0.861, 14.389], [9.743, 8.194, 14.073], [6.48, 7.937, 18.373], [0.002, 4.54, 14.393], [8.863, 2.415, 13.996], [2.805, 8.16, 12.529], [2.224, 8.672, 15.987], [2.942, 2.674, 16.363], [6.115, 0.797, 18.464], [6.121, 9.741, 13.67], [6.529, 4.485, 18.846]]}, "structure_after_r2SCAN": {"cell_angstrom": [10.5, 10.5, 29.0], "elements": "O O O O O Si Si O O O O O O O Si O O Si O O O Si Si Si Si O O Si O O O Si O Si O O O O O O O Si O O O Si O Si O O Si Si O O Si O Si O O Si Si O O O Si O Si O O Si O Si O O O O Hf Hf O Hf Hf O O O O O O O O Hf O O Hf Hf O Hf O Hf Hf O O O Hf O Hf Hf O Hf O Hf O O O O Hf O Hf Hf O Hf O Hf O Hf O O O O O O O O O O O O O O O Hf Hf Hf O O O O O O O Dy Sm O Dy O Sm O O Dy Dy O Sm O Sm O", "tags": "00010000110000011110000101110100111110010010011010111110110100111001111021121221221111122221212221111121122211212212122211121112221211222121211211111111111111111111", "positions_angstrom": [[8.595, 2.858, 5.067], [7.49, 2.323, 7.377], [4.572, 2.184, 7.662], [5.563, 5.924, 10.933], [8.938, 7.068, 8.318], [7.246, 3.088, 5.968], [4.482, 1.883, 6.072], [7.182, 4.684, 6.251], [7.48, 3.034, 11.998], [4.83, 0.031, 9.297], [0.291, 10.341, 7.732], [3.583, 8.041, 5.615], [9.866, 8.601, 6.025], [5.073, 6.066, 6.179], [10.054, 2.414, 5.669], [10.512, 4.552, 11.649], [3.077, 6.104, 11.796], [4.5, 1.642, 9.215], [3.057, 1.816, 9.898], [5.875, 2.416, 5.388], [7.478, 7.368, 6.217], [3.532, 6.531, 6.219], [8.811, 2.454, 8.299], [5.573, 7.576, 10.688], [6.568, 6.095, 6.754], [9.258, 3.619, 9.356], [2.673, 9.408, 10.548], [4.163, 2.6, 12.94], [2.935, 6.519, 7.74], [3.497, 4.802, 9.632], [10.207, 0.818, 5.331], [3.209, 9.513, 6.203], [4.467, 3.791, 11.88], [2.198, 7.508, 17.017], [2.629, 0.618, 15.567], [2.694, 1.986, 12.882], [8.92, 1.133, 9.154], [2.65, 5.409, 5.406], [6.499, 6.269, 8.375], [5.813, 2.273, 10.0], [4.184, 0.282, 5.827], [2.167, 3.931, 5.946], [0.826, 5.487, 9.361], [8.343, 9.506, 7.844], [10.048, 2.59, 7.279], [7.767, 6.687, 9.346], [5.316, 1.475, 12.492], [9.527, 10.202, 8.741], [8.609, 5.73, 10.354], [0.786, 3.398, 5.243], [4.087, 5.136, 11.104], [2.489, 9.767, 14.764], [9.802, 9.709, 10.262], [4.561, 7.936, 9.492], [10.504, 5.503, 13.022], [2.064, 4.099, 7.581], [3.746, 9.334, 9.305], [5.136, 8.349, 11.997], [1.741, 9.798, 5.607], [10.007, 4.842, 10.114], [8.673, 8.107, 7.049], [3.147, 9.31, 7.805], [0.98, 6.79, 13.189], [8.76, 9.294, 12.598], [8.944, -0.044, 11.548], [3.262, 2.797, 5.542], [2.335, 5.307, 8.652], [7.136, 7.829, 10.297], [7.393, 0.475, 11.283], [6.534, 1.872, 11.406], [9.903, 1.172, 12.063], [0.245, 10.005, 6.141], [4.056, 2.574, 23.658], [0.662, 2.377, 19.884], [5.706, 6.408, 20.077], [1.614, 2.573, 23.718], [7.338, 0.731, 19.948], [2.763, 4.322, 23.293], [9.263, 7.822, 21.704], [10.264, 2.394, 17.901], [0.175, 6.072, 22.194], [9.304, 9.577, 23.654], [8.552, 6.257, 19.666], [3.77, 7.491, 17.578], [9.511, 4.394, 17.994], [1.058, 7.882, 18.111], [1.757, 6.053, 16.446], [9.303, 2.577, 23.656], [6.862, 2.574, 23.711], [2.762, 0.822, 23.292], [6.543, 0.825, 21.893], [7.481, 8.047, 14.444], [8.009, 4.324, 23.285], [5.288, 2.738, 18.333], [1.614, 9.571, 23.717], [0.177, 2.574, 22.188], [9.266, 0.831, 21.7], [0.024, 5.157, 16.263], [2.027, 0.803, 19.642], [0.648, 9.784, 20.127], [1.409, 9.658, 13.495], [9.301, 1.972, 16.169], [2.762, 7.821, 23.294], [5.942, 9.526, 20.116], [5.91, 4.393, 15.342], [5.425, 6.075, 22.184], [6.539, 4.325, 21.894], [8.01, 7.823, 23.286], [6.007, 9.475, 16.245], [7.384, 7.791, 20.006], [4.015, 0.825, 21.706], [8.48, 9.505, 19.469], [6.863, 6.075, 23.71], [4.056, 9.577, 23.664], [10.298, 9.36, 18.346], [4.014, 7.828, 21.707], [5.262, 6.027, 18.125], [8.012, 0.825, 23.284], [1.291, 0.823, 21.902], [0.178, 9.572, 22.187], [9.345, 6.759, 16.056], [8.274, 4.325, 19.553], [4.396, 4.416, 17.253], [5.425, 2.574, 22.185], [8.482, 2.156, 19.052], [0.753, 0.567, 17.934], [6.029, 2.369, 20.183], [1.289, 4.325, 21.907], [1.616, 6.072, 23.724], [4.059, 6.075, 23.66], [8.907, 9.358, 16.786], [6.864, 9.575, 23.712], [6.429, 6.044, 16.489], [5.994, 2.497, 16.488], [9.26, 4.33, 21.701], [4.012, 4.328, 21.704], [9.304, 6.074, 23.665], [3.385, 2.118, 18.455], [1.291, 7.819, 21.905], [5.051, 9.439, 18.14], [5.424, 9.575, 22.188], [7.551, 7.79, 16.316], [3.332, 10.0, 18.818], [6.541, 7.825, 21.895], [9.061, 6.231, 13.077], [5.584, 5.561, 13.857], [4.405, 3.16, 14.441], [7.642, 4.013, 14.504], [1.043, 3.429, 16.787], [7.2, 5.194, 12.592], [1.664, 0.86, 11.367], [3.864, 9.248, 14.075], [7.469, 0.79, 16.39], [7.534, 0.848, 14.285], [9.876, 8.216, 14.109], [6.48, 7.856, 18.191], [0.08, 4.464, 14.307], [8.946, 2.393, 13.889], [2.845, 8.071, 12.432], [1.95, 8.57, 15.79], [2.977, 2.643, 16.184], [6.153, 0.699, 18.281], [6.149, 9.642, 13.642], [6.551, 4.408, 18.664]]}, "notes_on_the_results": {"known_limit": "Where our DFT code holds a lanthanide's 4f shell in the core, it uses pslibrary's PAW files with an added f projector. That projector was set by agreement with VASP, so a repeat in VASP isn't wholly independent. "}, "run_times": ["melt and quench of 2 cells with the learned potential PET-MAD, 64 runs (164 atoms): 3,714 to 6,602 s each on 4 vCPUs (AMD EPYC).", "r²SCAN relaxation in our DFT code, 128 runs (164 atoms): 125 to 1,239 s each on 16 vCPUs (AMD EPYC, Intel Xeon).", "HSE06 single point in our DFT code, 4 runs (164 atoms): 522 to 854 s each on 16 vCPUs (AMD EPYC, Intel Xeon)."]}